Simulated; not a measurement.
{"formula": "K2SnF8", "space_group": "C2/m", "property": "refractive index and optical absorption", "method": {"name": "r²SCAN by independent particles, moved to HSE06's gap, without excitons, local fields, phonons or spin–orbit coupling", "program": "dft", "known_error": "In our tests on 54 crystals with direct gaps over 1.2 eV, it missed the refractive index measured below the gap by 3% on average, while Abbe numbers were about a quarter too high, and absorption near the edge was often only half the measured."}, "notes": ["The onsets rest on HSE06's gap, which is too narrow in such halides, and leave out excitons, which lower a real edge and so take back part of that error. In our tests on five, that gap lay from 1.5 eV under the measured edge of absorption to 0.3 above it.", "Coordinates of k are in the reciprocal axes of the conventional cell.", "The remaining notes are on the crystal's structure and ground state.", "The gap of a halide in r²SCAN is typically 25 to 35% too narrow, by our tests."], "caution": "The crystal's structure or ground state is in some doubt; see the notes after the results.", "values": {"refractive_index_at_long_wavelengths": 1.37, "electronic_permittivity": 1.89, "refractive_index_at_589_nm": 1.38, "refractive_index_at_589_nm_by_polarisation": {"along b": 1.35, "at 12° from c": 1.35, "at 51° from a": 1.45}, "birefringence_at_long_wavelengths": 0.092, "birefringence_at_589_nm": 0.099, "abbe_number": 78, "onset_of_direct_absorption_at_1_per_μm_eV": 6.19, "onset_above_band_gap_eV": 0.04, "onset_of_direct_absorption_at_10_per_μm_eV": 6.23, "direct_absorption_at_589_nm_per_μm": 0, "efficiency_of_an_ideal_solar_cell_0.5_μm_thick_by_direct_absorption_percent": 0.0}, "structure": {"cell": {"a": 12.282, "b": 6.039, "c": 6.638, "beta": 129.39}, "sites": [["K", "4i", 0.248, 0, 0.7369], ["Sn", "2a", 0, 0, 0], ["F", "4i", 0.1694, 0, 0.0233], ["F", "4i", 0.4274, 0, 0.3919], ["F", "8j", 0.0878, 0.2276, 0.2737]], "relaxed_in": "r²SCAN", "starting_structure": "a calculated one from the Alexandria database"}, "ground_state": {"method": "r²SCAN", "program": "dft", "energy_above_hull_meV_per_atom": 22, "magnetic_order": "none"}, "notes_on_the_results": {"notes": ["Every transition is moved up by 2.14 eV, which makes the least direct gap 6.16 eV, as in HSE06. That is also its band gap, to within 0.02 eV.", "The transition across r²SCAN's least direct gap, at the zone-boundary point k = (1, 0, 0), is forbidden or nearly so: its Kane energy 2|p|²/m is under 0.01 eV. No transition at that point up to 3.0 eV higher has a mean Kane energy of 1 eV. But absorption is strong just above that gap, so the transition across the least direct gap doesn't describe the edge.", "Some polarisation reaches 1 per μm at 6.18 eV, and at 6.66 eV all of them do, a spread of 0.48 eV. The first polarisation lies at 53° from a and the last along b, 90° apart. In between, the strongest absorption falls back to 0.11 per μm, at 6.48 eV.", "Up to 13 eV, the mean ε₂, smoothed by 0.1 eV, has 5 peaks, of which the lowest in energy and the most prominent are 0.42 at 6.3 eV, 1.2 at 6.7 eV, 1.5 at 10.4 eV and 3.9 at 12.6 eV.", "The remaining notes are on the crystal's structure and ground state.", "The crystal's relaxation moved far from the starting structure."]}, "run_times": {"this_property": ["HSE06 single point with band energies (11 atoms, 3×3×3 k-mesh, bands at 6 k-points): 18 s on 16 vCPUs (Intel Xeon).", "r²SCAN single point with independent-particle optics (11 atoms, 100 k-points, 83 bands, k·p interpolation between the k-points): 39 s on 4 vCPUs (Intel Xeon).", "r²SCAN single point with independent-particle optics (11 atoms, 100 k-points, 1 k-point for the optics, 22 empty bands): 15 s on 4 vCPUs (Intel Xeon).", "Together these used 8.4 vCPU-minutes."]}}